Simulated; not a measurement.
{"formula": "ScHf2N3", "space_group": "P-3m1", "property": "optical response and colour of a metal", "method": {"name": "r²SCAN", "program": "dft", "known_error": "In our tests on 21 metals, its reflectance near 633 nm missed the measured one by 4 percentage points in the median, but by 19 to 28 in copper, TiN and AuAl₂, and in an earlier test by 38 in VN."}, "notes": ["The spectrum is that of independent particles, without local fields or spin–orbit coupling. The free electrons' damping isn't calculated, but taken as 0.1 eV. The transitions between bands are smeared by 0.1 eV, and their lifetimes, which would smooth peaks and dips, are left out.", "A reflectance is a flat surface's at normal incidence, and the colour is that of its mirror reflection in daylight. They and ε are means over polarisations. The film is free-standing and has that mean ε, and the sunlight is AM1.5G. The sphere is far smaller than the wavelength, and a value for a range is a mean over photon energy. The dip is the lowest clear local minimum from 390 to 750 nm, and its place is only rough.", "The lowest plasmon is taken as the first energy at which ε₁ rises through zero with an ε₂ under 2, or under 5 if that zero is sharp. The strongest peak of energy loss can lie far higher."], "values": {"unscreened_plasma_energy_of_free_electrons_eV": 7.09, "least_unscreened_plasma_energy_over_polarisations_eV": 6.29, "polarisation_of_plasmon_and_onset": "across c", "lowest_plasmon_eV": 2.81, "interband_onset_eV": null, "width_of_clear_window_above_plasmon_eV": 0.18, "reflectance_percent": {"450 nm": 44, "550 nm": 88, "633 nm": 92, "650 nm": 92}, "permittivity_at_633_nm": {"ε1": -9.7, "ε2": 1.4}, "dip_in_reflectance": {"wavelength_nm": 420, "reflectance_percent": 4}, "interband_ε2": {"0.5 eV": 50, "0.75 eV": 21, "1 eV": 6.6, "1.25 eV": 3.1, "1.5 eV": 1.7, "2 eV": 0.73, "3 eV": 1.1, "5 eV": 4.6}, "plasmonic_quality_−ε1/ε2_at_633_nm": 6.7, "colour_CIELAB": {"L*": 95, "a*": -12, "b*": 37, "C*": 39}, "sunlight_absorbed_by_an_opaque_piece_percent": 18, "daylight_through_a_10_nm_film_percent": 79, "width_of_hyperbolic_range_eV": 0.0, "absorption_of_a_small_sphere_in_water_um2_per_um3": {"400 to 700 nm": 58, "700 to 1350 nm": 1.3}, "mean_interband_ε2_from_800_to_2500_nm": 15}, "structure": {"cell": {"a": 3.192, "c": 7.823}, "sites": [["Sc", "1a", 0, 0, 0], ["Hf", "2d", "1/3", "2/3", 0.3326], ["N", "1b", 0, 0, 0.5], ["N", "2d", "1/3", "2/3", 0.8309]], "relaxed_in": "r²SCAN", "starting_structure": "a calculated one from the Open Quantum Materials Database"}, "ground_state": {"method": "r²SCAN", "program": "dft", "energy_above_hull_meV_per_atom": 11, "magnetic_order": "none"}, "notes_on_the_results": {"notes": ["The free electrons' plasma energy is 7.09 eV (7.5 across c and 6.3 along c). The plasmon is given for light polarised across c, where the crystal conducts best. With the transitions between bands, the lowest plasmon lies at 2.81 eV, where that polarisation's ε₁ rises through zero and ε₂, with the free electrons' part, is 0.56. By axis, the lowest plasmons are: 2.81 eV across c and 2.85 eV along c.", "Up to 8 eV, the mean ε₂ of the transitions between bands has a local peak of 60 at 0.6 eV. For light polarised across c, the ε₂ of the transitions between bands is already over 1 at 0.3 eV, the lowest energy that is looked at, so no onset is given. But it falls under 1 higher up. Counting only energies below 5 eV, it stays there longest from 1.34 eV, and that stretch ends at 2.99 eV. It stays under 1 from the plasmon up to 2.99 eV, which is a clear window of 0.18 eV.", "At 633 nm, depending on the polarisation, it reflects 93% across c and 89% along c, a contrast of 4 points.", "Between 0.5 and 5 eV, a small sphere of it in water absorbs with its most prominent peak at 2.42 eV, where its cross-section for each volume is 341 μm² per μm³ and ε is −3.5 + 0.64i for the polarisation that absorbs most. The sphere's plasmon needs ε₁ near −3.5 and a small ε₂."]}, "run_times": {"this_property": ["r²SCAN single point with independent-particle optics (6 atoms, 1,125 k-points, 39 empty bands): 33 min on 4 vCPUs (AMD EPYC)."]}}